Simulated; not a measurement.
{"formula": "PdCu3Au7", "space_group": "P3m1", "property": "optical response and colour of a metal", "method": {"name": "r²SCAN", "program": "dft", "known_error": "In our tests on 21 metals, its reflectance near 633 nm missed the measured one by 4 percentage points in the median, but by 19 to 28 in copper, TiN and AuAl₂, and in an earlier test by 38 in VN."}, "notes": ["The spectrum is that of independent particles, without local fields or spin–orbit coupling. The free electrons' damping isn't calculated, but taken as 0.1 eV. The transitions between bands are smeared by 0.1 eV, and their lifetimes, which would smooth peaks and dips, are left out.", "A reflectance is a flat surface's at normal incidence, and the colour is that of its mirror reflection in daylight. They and ε are means over polarisations. The film is free-standing and has that mean ε, and the sunlight is AM1.5G. The sphere is far smaller than the wavelength, and a value for a range is a mean over photon energy.", "r²SCAN puts the filled d bands of Cu and Au too high, so any transitions from them begin too low, in a true metal by some tenths of an eV.", "The lowest plasmon is taken as the first energy at which ε₁ rises through zero with an ε₂ under 2, or under 5 if that zero is sharp."], "values": {"unscreened_plasma_energy_of_free_electrons_eV": 6.44, "least_unscreened_plasma_energy_over_polarisations_eV": 5.29, "polarisation_of_plasmon_and_onset": "across c", "lowest_plasmon_eV": null, "interband_onset_eV": null, "reflectance_percent": {"450 nm": 54, "550 nm": 59, "633 nm": 64, "650 nm": 66}, "permittivity_at_633_nm": {"ε1": -9.0, "ε2": 12}, "interband_ε2": {"0.5 eV": 61, "0.75 eV": 27, "1 eV": 19, "1.25 eV": 15, "1.5 eV": 14, "2 eV": 12, "3 eV": 8.2, "5 eV": 4.8}, "plasmonic_quality_−ε1/ε2_at_633_nm": 0.74, "colour_CIELAB": {"L*": 82, "a*": 2, "b*": 5, "C*": 5}, "sunlight_absorbed_by_an_opaque_piece_percent": 29, "daylight_through_a_10_nm_film_percent": 34, "width_of_hyperbolic_range_eV": 0.0, "absorption_of_a_small_sphere_in_water_um2_per_um3": {"400 to 700 nm": 24, "700 to 1350 nm": 4.1}, "mean_interband_ε2_from_800_to_2500_nm": 23}, "structure": {"cell": {"a": 5.661, "c": 6.599}, "sites": [["Pd", "1a", 0, 0, 0], ["Cu", "3d", 0.156, 0.844, 0.3172], ["Au", "1b", "1/3", "2/3", 0.6156], ["Au", "3d", 0.5012, 0.4988, 0.0152], ["Au", "3d", 0.8317, 0.1683, 0.6356]], "relaxed_in": "r²SCAN", "starting_structure": "a calculated one from the Alexandria database"}, "ground_state": {"method": "r²SCAN", "program": "dft", "energy_above_hull_meV_per_atom": 78, "magnetic_order": "none"}, "notes_on_the_results": {"notes": ["The free electrons' plasma energy is 6.44 eV (6.9 across c and 5.3 along c). The plasmon is given for light polarised across c, where the crystal conducts best. That polarisation's ε₁ first rises through zero at 6.35 eV, but with an ε₂ of 4.0 that is too damped to count as a plasmon. With such a loss a zero counts only if its width is under a fifth of its energy, and this one's width is more than that energy. That polarisation has no plasmon up to 24 eV.", "For light polarised across c, the ε₂ of the transitions between bands is already over 1 at 0.3 eV, the lowest energy that is looked at, so no onset is given.", "At 633 nm, depending on the polarisation, it reflects 63% across c and 67% along c, a contrast of 3 points by the unrounded values.", "The absorption of a small sphere of it in water has no strong, clear peak between 0.5 and 5 eV, but rises to 84 μm² per μm³ by 5 eV. The sphere's plasmon needs ε₁ near −3.5 and a small ε₂.", "From 5.35 eV to 5.91 eV, ε₁ is negative for one polarisation and positive for another, and that is the widest of several such stretches. But to count as hyperbolic it has to be larger in size than ε₂ in both, and no such range is 0.05 eV wide. Within that stretch it comes nearest at 5.60 eV, where ε is −0.32 + 4.3i across c and 0.11 + 4.7i along c."]}, "run_times": {"this_property": ["r²SCAN single point with independent-particle optics (11 atoms, 448 k-points, 165 bands, k·p interpolation between the k-points): 3.0 min on 4 vCPUs (Intel Xeon)."]}}